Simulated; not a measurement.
{"material": "amorphous Sb₃₃Ge₅Te₆₂", "nominal_atomic_percent": {"Ge": 5.0, "Sb": 33.0, "Te": 62.0}, "how_its_cells_were_made": "A learned potential (a NEP) cooled 6 melts of about 100 atoms (starting temperature 1200 K) at 2.1 K/ps, under 0.3 GPa, and another, PET-MAD, annealed them. VASP, in r²SCAN+rVV10 without spin, then relaxed each glass's atoms and volume at 0 K. The melts were cooled under a load, which was chosen to bring six trial glasses near their measured densities. So fast a quench leaves more disorder than a real glass has, and the composition may really crystallise or unmix.", "cell": "Number 2 of 6. One cell's values scatter about the glass's.", "atoms_in_the_cell": {"Ge": 5, "Sb": 34, "Te": 63}, "structure": {"method": "A learned potential's quench, last relaxed in r²SCAN+rVV10 by our DFT code.", "cubic_cell_side_angstrom": 15.223, "positions_angstrom": {"Ge": [[2.38, 3.51, 10.94], [6.41, 8.41, 12.38], [6.08, 10.92, 15.15], [2.54, 3.05, 6.83], [12.79, 5.85, 3.93]], "Sb": [[14.67, 3.79, 13.81], [0.2, 0.14, 5.54], [8.5, 1.67, 8.95], [4.62, 11.3, 8.2], [13.73, 11.66, 11.61], [1.36, 4.29, 3.45], [0.4, 7.3, 10.98], [8.34, 11.9, 4.25], [7.54, 11.91, 10.77], [0.17, 11.75, 0.27], [11.2, 8.03, 10.84], [10.31, 13.7, 8.51], [3.58, 14.41, 1.05], [7.22, 5.63, 9.5], [3.5, 7.16, 8.49], [10.54, 4.17, 12.54], [9.11, 6.11, 5.14], [11.11, 12.54, 0.54], [13.61, 8.02, 14.4], [8.82, 10.13, 7.55], [7.55, 14.42, 1.5], [12.59, 8.93, 6.13], [0.09, 8.56, 3.04], [8.0, 7.09, 0.84], [2.69, 12.0, 4.69], [13.77, 0.14, 1.49], [3.76, 7.43, 0.01], [0.73, 11.1, 8.1], [5.7, 2.45, 4.08], [1.12, 0.09, 12.85], [4.94, 5.94, 3.56], [10.42, 3.09, 0.79], [12.25, 4.91, 7.71], [4.99, 0.47, 10.39]], "Te": [[10.25, 11.01, 9.99], [15.03, 2.53, 11.3], [14.31, 6.51, 5.97], [3.07, 1.46, 4.57], [5.56, 8.38, 2.14], [4.51, 12.94, 10.87], [4.21, 9.71, 13.45], [13.76, 9.4, 8.89], [14.63, 10.59, 4.9], [6.1, 1.63, 1.35], [8.39, 2.9, 13.98], [13.08, 5.84, 11.37], [2.58, 1.3, 9.01], [4.04, 9.78, 5.69], [6.08, 5.88, 14.32], [2.47, 12.89, 14.09], [2.09, 9.97, 1.67], [8.02, 4.91, 2.61], [8.86, 6.57, 11.81], [7.24, 12.55, 7.52], [3.15, 13.52, 7.05], [13.86, 13.29, 6.99], [12.22, 2.08, 13.94], [5.51, 4.35, 7.11], [8.13, 3.6, 6.47], [2.41, 6.69, 4.67], [9.11, 15.15, 4.54], [10.84, 5.75, 15.08], [11.15, 7.79, 3.47], [4.78, 6.25, 10.89], [6.57, 9.34, 9.75], [4.8, 12.59, 2.84], [13.21, 9.74, 1.41], [1.78, 5.84, 13.04], [7.87, 9.06, 4.69], [9.67, 14.85, 14.91], [9.25, 14.85, 10.91], [8.05, 10.64, 13.31], [14.28, 5.26, 1.87], [13.63, 13.73, 13.57], [15.09, 2.37, 7.22], [3.32, 4.45, 1.42], [10.37, 7.01, 7.83], [12.95, 14.24, 9.41], [3.81, 1.46, 12.77], [6.22, 7.11, 6.12], [9.16, 10.88, 1.77], [13.89, 1.74, 3.83], [6.5, 0.15, 5.47], [2.53, 9.46, 9.87], [10.72, 11.52, 5.81], [10.7, 0.83, 6.68], [1.24, 5.45, 8.86], [0.67, 13.74, 2.41], [11.37, 9.35, 13.41], [11.3, 3.94, 5.1], [6.97, 3.16, 10.88], [0.92, 12.68, 10.5], [5.88, 13.64, 14.54], [10.95, 2.89, 9.63], [0.27, 9.79, 13.08], [1.0, 1.75, 15.19], [11.97, 13.63, 2.95]]}}, "density": {"method": "The volume that VASP's r²SCAN+rVV10 gave after the learned potential's quench.", "known_error": "It was about 4% under the measured density in 32 chalcogenide glasses and films.", "g_per_cm3": 5.9}, "thermal_conductivity": {"method": "Calculated by the harmonic theory of Allen and Feldman, in r²SCAN+rVV10 without spin, by our plane-wave PAW DFT code. That relaxed the cell's atoms again at its volume, to 0.003 eV/Å, and found its force constants by perturbation theory, at 300 eV and Γ. They were interpolated to 4×4×4 wavevectors. The long-ranged forces of the Born charges are left out in this cell, where the filled and empty levels at that k-point, which may be a defect's, lie within 0.5 eV, and the levels there are smeared by 0.05 eV. A mode's diffusivity sums its couplings to the others by the heat flux, and we gave that sum's delta function a Gaussian's standard deviation of 0.26 meV, which is four spacings of the lower half of the modes. The modes have Bose–Einstein statistics, and the structure is frozen at every temperature. Anharmonicity, the long free paths of sound waves, any electrons' heat and a film's interfaces are left out.", "known_error": "It usually reads low, and it failed its check on changes. For about 35 chalcogenide glasses and films at room temperature, it gave a median of about 0.75 of the measured value, and 0.6 to 1.15 for eight in ten. Most bulk selenides read about 0.7, as did Ge₂Sb₂Te₅, the best-measured film, while one laboratory's films and two Te-rich glasses mostly read high. It followed the changes among bulk Ge–Ga–Se glasses, but among like tellurides it did worse than assuming none. Other temperatures are unchecked, and many such glasses soften or crystallise below 600 K.", "cautions": ["Some of these results are doubtful; see the notes after them."], "at_300_k_w_per_m_k": 0.175, "along_x_y_and_z_at_300_k_w_per_m_k": [0.177, 0.172, 0.176], "by_temperature_w_per_m_k": {"100 K": 0.164, "150 K": 0.171, "200 K": 0.173, "250 K": 0.174, "300 K": 0.175, "400 K": 0.176, "500 K": 0.176, "600 K": 0.176}, "notes_on_the_results": {"cautions": ["In this cell, some interpolated modes away from Γ are imaginary, and are left out."]}}, "notes_on_the_results": {"remarks": ["6 of the 6 melts showed Bragg peaks at first, and ended amorphous only when cooled again, faster."]}, "run_times": ["r²SCAN+rVV10 relaxation, perturbation theory and Allen–Feldman sums in our DFT code (102 atoms): 3,666 s on 16 vCPUs (AMD EPYC)."]}